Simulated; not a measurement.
{"formula": "Sc4SnGe2", "space_group": "I-42d", "property": "Bader charges", "method": {"name": "r²SCAN, with Bader's analysis of the density", "program": "our DFT code", "known_error": "In our tests on over 100 crystals, our DFT code's and VASP's mean charges of an element differed by 0.01 e in the median, and by about 0.3 e at most, in perchlorates, where our DFT code's match a calculation with all the electrons."}, "notes": ["A Bader charge is not an oxidation state: in a salt it's usually smaller, and in an alloy it also counts how the atoms share the space.", "Our own script averages the atoms' charges, and gives any maximum of the density on a bond between two like atoms of a non-metal or metalloid to those atoms.", "Electrons between the atoms, as in an electride, count as an atom's unless the density has a maximum there.", "The values leave out spin–orbit coupling."], "structure": {"cell": {"a": 8.465, "c": 8.351}, "sites": [["Sc", "16e", 0.0709, 0.1745, 0.3133], ["Sn", "4a", 0, 0, 0], ["Ge", "8d", 0.3706, 0.25, 0.125]], "relaxed_in": "r²SCAN", "starting_structure": "a calculated one from the Alexandria database"}, "values": {"mean_charges_e": {"Sc": 1.49, "Sn": -1.91, "Ge": -2.03}, "mean_basin_volumes_Å3": {"Sc": 12.4, "Sn": 36.1, "Ge": 32.0}}, "ground_state": {"method": "r²SCAN", "program": "our DFT code", "energy_above_hull_meV_per_atom": 29, "magnetic_order": "none"}, "run_times": {"this_property": ["Our DFT code, r²SCAN single point with Bader charges (14 atoms, 7×7×7 k-mesh): 54 s on 4 vCPUs (AMD EPYC)."]}}